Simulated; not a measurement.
{"formula": "RhZnAl4", "space_group": "I4_1/amd", "property": "relaxed structure and formation energy", "method": {"name": "r²SCAN", "program": "dft", "known_error": "On alloys and other crystals with few anions or none in our tests, it missed measured formation enthalpies by 0.05 eV per atom and volumes by 1.5% on average. Its competing phases and elements may have used any of our builds. Put on one zero, their energies agreed within 0.13 meV per atom in nine of ten, but about one magnetic run in fifty ended in another state."}, "notes": ["A learned potential took the relaxation's first steps, and DFT finished it. No distortion of lower symmetry was looked for, except any that an order of spins or orbitals brings, so the crystal may be unstable against one.", "The hull is built from a list of measured and predicted phases of these elements, in the same method. Most of those were relaxed by a learned potential and then loosely by DFT, which in a few left the potential's cell as it was.", "In our tests the cohesive energies of 22 transition metals missed by 0.4 eV per atom on average, and a compound carries its elements' errors in proportion.", "The states at the Fermi level are averaged over about 0.1 eV.", "The formation energy is relative to fcc Rh, hcp Zn and fcc Al.", "Our list of phases has no other structure of this formula, so none was compared."], "structure": {"origin_choice": 2, "cell": {"a": 5.895, "c": 11.711}, "sites": [["Rh", "4a", 0, 0.75, 0.125], ["Zn", "4b", 0, 0.25, 0.375], ["Al", "16f", 0.2384, 0, 0]], "relaxed_in": "r²SCAN", "before_relaxation": {"source": "a calculated one from the Alexandria database", "space_group": "I4_1/amd", "origin_choice": 2, "cell": {"a": 5.934, "c": 11.83}, "sites": [["Rh", "4a", 0, 0.75, 0.125], ["Zn", "4b", 0, 0.25, 0.375], ["Al", "16f", 0.2383, 0, 0]]}}, "values": {"formation_energy_eV_per_atom": -0.407, "energy_above_hull_meV_per_atom": 65, "cohesive_energy_eV_per_atom": 3.95, "band_gap_eV": 0.0, "states_at_fermi_level_per_eV_per_atom": 0.37, "unenhanced_sommerfeld_coefficient_mJ_per_K2_per_mol_of_atoms": 0.86, "density_g_per_cm3": 4.51, "volume_Å3_per_atom": 16.96, "magnetic_order": "none", "dimensions_of_bonding": 3, "is_polar": false, "nearest_neighbours_Å": {"Rh–Al": 2.51, "Zn–Al": 2.59}, "neighbours": {"Rh": "8 Al at 2.51 Å [cube]", "Zn": "8 Al at 2.59 Å [cube]", "Al": "2 Rh at 2.51 Å, 2 Zn at 2.59 Å and 6 Al at 2.81 to 3.08 Å"}, "lowest_mixture_of_other_formulas": [{"formula": "Rh2Al9", "space_group": "P2_1/c", "share_of_atoms": 0.688, "formation_energy_eV_per_atom": -0.517, "structure_is_from": "the Materials Project"}, {"formula": "Zn", "share_of_atoms": 0.167}, {"formula": "Rh2Al5", "space_group": "P6_3/mmc", "share_of_atoms": 0.146, "formation_energy_eV_per_atom": -0.797, "structure_is_from": "the Materials Project"}], "energy_above_that_mixture_meV_per_atom": 65}, "notes_on_the_results": {"notes": ["No lower state came from starting with parallel or opposed spins."]}, "run_times": {"relaxation_and_ground_state": ["The learned potential PET-MAD, first guess at the structure, which DFT may not use (12 atoms): 11 s on 4 vCPUs (AMD EPYC).", "r²SCAN single point, 9 runs (12 atoms): from 7 s (144 k-points, light settings) to 19 s (432 k-points) on 4 vCPUs (Intel Xeon), summing to 1.9 min.", "r²SCAN single point, 4 runs (24 atoms, spin-polarised, light settings): from 11 s (72 k-points) to 29 s (108 k-points) on 16 vCPUs, summing to 76 s.", "r²SCAN relaxation, 2 runs (12 atoms): 6 s (200 k-points, 5 steps) and 6 s (432 k-points, 4 steps) on 16 vCPUs.", "r²SCAN single point with band energies (12 atoms, 245 k-points, bands at 105 k-points): 4 s on 16 vCPUs (AMD EPYC).", "Together these used 33 vCPU-minutes."]}}